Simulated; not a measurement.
{"formula": "La3TaO7", "space_group": "P-1", "property": "refractive index and optical absorption", "method": {"name": "r²SCAN by independent particles, moved to HSE06's gap, without excitons, local fields, phonons or spin–orbit coupling", "program": "dft", "known_error": "In our tests on 54 crystals with direct gaps over 1.2 eV, it missed the refractive index measured below the gap by 3% on average, while Abbe numbers were about a quarter too high, and absorption near the edge was often only half the measured."}, "notes": ["r²SCAN misplaces the f levels of La, so the transitions from or to them are unreliable.", "The onsets share the error of HSE06's gap. In our tests on 35 oxides of early transition metals to which it gave over 4 eV, HSE06's gap was always wider than the measured one, mostly an edge of absorption, by 1.0 eV on average.", "Coordinates of k are in the reciprocal axes of the conventional cell.", "The remaining notes are on the crystal's structure and ground state.", "In a wide-gap oxide of Ti, V, Nb, Ta, Mo or W, the gap in r²SCAN is typically 0 to 15% below the measured edge of absorption, by our tests."], "structure": {"cell": {"a": 6.676, "b": 6.736, "c": 7.867, "alpha": 73.07, "beta": 89.94, "gamma": 83.23}, "sites": [["La", "2i", 0.2541, 0.4673, 0.3861], ["La", "2i", 0.2564, 0.4738, 0.8802], ["La", "2i", 0.4563, 0.9923, 0.2507], ["Ta", "1a", 0, 0, 0], ["Ta", "1b", 0, 0, 0.5], ["O", "2i", 0.0602, 0.9839, 0.2545], ["O", "2i", 0.0785, 0.6875, 0.0667], ["O", "2i", 0.079, 0.6864, 0.5893], ["O", "2i", 0.2804, 0.0662, 0.9556], ["O", "2i", 0.2797, 0.068, 0.5109], ["O", "2i", 0.4377, 0.3534, 0.1622], ["O", "2i", 0.4496, 0.3666, 0.6586]], "relaxed_in": "r²SCAN", "starting_structure": "a guess, made by putting other elements into another crystal's structure, and relaxing or resizing it with learned potentials"}, "values": {"refractive_index_at_long_wavelengths": 2.03, "electronic_permittivity": 4.13, "refractive_index_at_589_nm": 2.07, "refractive_index_at_589_nm_by_polarisation": {"at 29° from c": 2.06, "at 46° from a": 2.07, "at 35° from b": 2.09}, "birefringence_at_long_wavelengths": 0.022, "birefringence_at_589_nm": 0.023, "abbe_number": 36, "onset_of_direct_absorption_at_1_per_μm_eV": 5.54, "onset_above_band_gap_eV": 0.37, "onset_of_direct_absorption_at_10_per_μm_eV": 5.73, "direct_absorption_at_589_nm_per_μm": 0, "efficiency_of_an_ideal_solar_cell_0.5_μm_thick_by_direct_absorption_percent": 0.0}, "ground_state": {"method": "r²SCAN", "program": "dft", "energy_above_hull_meV_per_atom": 9, "magnetic_order": "none"}, "notes_on_the_results": {"notes": ["Every transition is moved up by 1.06 eV, which makes the least direct gap 5.18 eV, as in HSE06. That is also its band gap, to within 0.02 eV.", "The transition across r²SCAN's least direct gap, at the zone-boundary point k = (0.5, 0, 0), is forbidden or nearly so: its Kane energy 2|p|²/m is under 0.01 eV. The first transition at that point whose mean Kane energy is 1 eV or more lies 0.70 eV higher.", "Direct absorption that is under 1 per μm, but can still matter in a thick piece, begins at the least direct gap of 5.18 eV.", "Some polarisation reaches 1 per μm at 5.49 eV, and at 5.62 eV all of them do, a spread of 0.13 eV. The first polarisation lies at 32° from c and the last at 3° from a, 84° apart.", "Up to 12 eV, the mean ε₂, smoothed, has peaks of 5.1 at 7.3 eV and 5.7 at 10.5 eV.", "The remaining notes are on the crystal's structure and ground state.", "The crystal lies 9 meV per atom above another structure of this formula, one from the Materials Project in space group Cmcm."]}, "run_times": {"this_property": ["HSE06 single point with band energies (22 atoms, 18 k-points, bands at 7 k-points): 29 s on 16 vCPUs (AMD EPYC).", "r²SCAN single point with independent-particle optics, 2 runs (22 atoms, 60 k-points): 22 s (1 k-point for the optics, 122 empty bands) and 42 min (152 empty bands) on 16 vCPUs.", "Together these used 12 vCPU-hours."]}}